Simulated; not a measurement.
{"formula": "SiS2", "space_group": "I-42d", "property": "point defect", "of": {"defect": "P on Si's site"}, "method": {"name": "HSE06 supercell at one k-point, with the atoms held where r²SCAN left them after a search in PBEsol, and corrected for its size", "program": "VASP 6.6.1, with our DFT code for the band gap and the permittivities, and pydefect 0.10.1 for the correction", "known_error": "Twenty donors' levels were 0.13 eV from measured ones on average, but the eight deeper than 0.1 eV were 0.3 off and the worst 1.2."}, "notes": ["Charges from +1 to −3 were calculated, in a supercell of 48 atoms whose images lie 11.1 Å apart. There, at one mean-value k-point, away from Γ, VASP relaxed 15 defect structures with PBEsol, and then, with r²SCAN, the best at each charge that the defect held. A relaxation stops, often at its first step in the second functional, once it is predicted to gain under 4 meV more in the first or 8 meV in the second, and that gain is counted. One that runs out of steps may have up to 50 meV left. The size correction (after Kumagai and Oba) uses a static permittivity of 6.7 to 7.7 by axis.", "Only the nearest neighbours are listed, so longer bonds may be left out.", "The remaining notes are on the crystal's structure and ground state.", "The measured crystal that matches it was made under high pressure, and may be only metastable at normal pressure.", "A real form can lie above another if it is made at high pressure or temperature. DFT can also misrank two forms, as r²SCAN puts rutile above anatase, and hcp Co above bcc.", "The gap in r²SCAN is typically 20 to 30% too narrow, by our tests."], "caution": "Some of these results are doubtful; see the notes after them.", "values": {"host_band_gap_eV": 4.2, "stable_charges": [1, -1], "further_charges_may_be_stable": true, "transition_levels": [{"charges": "+1/-1", "above_valence_band_eV": 2.72, "below_conduction_band_eV": 1.49}]}, "structure": {"cell": {"a": 5.553, "c": 8.7}, "sites": [["Si", "4a", 0, 0, 0], ["S", "8d", 0.2177, 0.25, 0.125]], "relaxed_in": "r²SCAN", "starting_structure": "a measured one from the Crystallography Open Database"}, "ground_state": {"method": "r²SCAN", "program": "our DFT code", "energy_above_hull_meV_per_atom": 22, "magnetic_order": "none"}, "notes_on_the_results": {"notes": ["VASP then ran HSE06 on five of the defect's structures and on the perfect cell, with the atoms held. Those are the states that were stable in r²SCAN or might become so, and the hybrid hasn't tested any other charge. The valence-band top is the perfect cell's highest level, moved by r²SCAN's step from its k-point to the true top, and the gap of 4.2 eV is HSE06's by our DFT code.", "As the Fermi level rises through the gap, the defect's charge goes from +1 to −1. (+1/−1) lies 2.72 eV above the valence-band top and 1.49 eV below the conduction-band bottom. It takes more than one electron at once, but there the charge 0 lies 0.03 eV higher, so near that a negative U isn't shown.", "Counting from the valence-band top, the study from r²SCAN's energies, in the same gap, has (+1/0) at 2.66 eV; (0/−1) at 2.69 eV.", "At a charge of +1, it has 4 S at 2.07 Å, where Si had 4 S at 2.14 Å. At a charge of −1, it has 4 S at 2.19 to 2.46 Å, where Si had 4 S at 2.14 Å, and lies 0.5 Å off the site.", "HSE06 often makes so wide a gap too narrow, by a few tenths of an eV or, in the widest, by over 2 eV, so levels may lie further from one edge or both than is given, and one just inside the true gap may be missed.", "The remaining notes are on the crystal's structure and ground state.", "The crystal lies 22 meV per atom above another structure of this formula, one built by analogy with a form of GeS₂, in space group P2_1/c, whose strongest bonds, judged by their lengths, form layers."]}, "run_times": {"this_property": ["Our DFT code, r²SCAN single point (6 atoms, 75 k-points): 5 s on 4 vCPUs (AMD EPYC).", "Our DFT code, HSE06 single point with band energies (6 atoms, 75 k-points, bands at 2 k-points): 17 s on 16 vCPUs (AMD EPYC).", "Our DFT code, r²SCAN single point with band energies (6 atoms, 128 k-points, bands at 4 k-points): 5 s on 4 vCPUs (AMD EPYC).", "Our DFT code, r²SCAN DFPT Γ-point phonons, permittivity and Born charges with their ground state (6 atoms, 75 k-points, further k-points of its own for the field's response): 19 s on 4 vCPUs (AMD EPYC).", "pydefect, finite-size charge corrections, 20 runs: 2 to 3 s each on 4 vCPUs (Intel Xeon), summing to 41 s.", "Its runs, timed or not, include those on the perfect crystal, and the semilocal search for the defect's structures."]}}